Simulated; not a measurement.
{"formula": "Ga4GeSb2Se", "space_group": "I-42m", "property": "shifts of the vibrations at Γ with pressure", "method": {"name": "harmonic modes at Γ, from force constants by displacements in r²SCAN+rVV10, in cells with 1% less and more volume, with the shape and atoms relaxed", "program": "The DFT code, with our own scripts for the modes and their slopes", "known_error": "In our tests on 14 insulators without moments, half of 62 measured slopes, all under 10 cm⁻¹ per GPa, were met within 0.4, and nine in ten within 1.1."}, "notes": ["A Grüneisen parameter is −d ln ν/d ln V, and a slope is that times the frequency over the bulk modulus, both at zero pressure and 0 K.", "In our tests, two codes' Grüneisen parameters differed by up to 0.15 for lines above 170 cm⁻¹, and mostly by up to 0.4 for those from 90 to 150, and none under 90 was compared. For a line near 90 cm⁻¹ that pressure softens fast, they were −5.9 and −4.4.", "Polar modes are taken at their transverse frequencies.", "The values leave out spin–orbit coupling.", "The remaining notes are on the crystal's structure and ground state.", "The ground state's two gaps alone don't show whether spin–orbit coupling has inverted the bands.", "With spin–orbit coupling a gap in r²SCAN+rVV10 is usually too narrow, unless the bands are inverted, so it needn't be nearer the real one than the gap without."], "caution": "The crystal's structure or ground state is in some doubt; see the notes after the results.", "structure": {"cell": {"a": 5.921, "c": 11.854}, "sites": [["Ga", "8i", 0.2395, 0.2395, 0.1182], ["Ge", "2a", 0, 0, 0], ["Sb", "4d", 0, 0.5, 0.25], ["Se", "2b", 0, 0, 0.5]], "relaxed_in": "r²SCAN+rVV10", "starting_structure": "a calculated one from the Alexandria database"}, "values": {"highest_mode_slope_cm-1_per_GPa": 5.0, "highest_mode_gruneisen_parameter": 1.07, "least_gruneisen_parameter_of_modes_from_50_cm-1": -1.4, "modes": [{"frequency_cm-1": 60, "symmetry": "E", "allowed_in": "Raman and infrared", "gruneisen_parameter": -1.4, "slope_cm-1_per_GPa": -1.5, "kinetic_energy_and_motion": "Ga 55%, Sb 25%"}, {"frequency_cm-1": 81, "symmetry": "E", "allowed_in": "Raman and infrared", "gruneisen_parameter": 0.1, "slope_cm-1_per_GPa": 0.1, "kinetic_energy_and_motion": "Ga 52%, Sb 37%"}, {"frequency_cm-1": 85, "symmetry": "B1", "allowed_in": "Raman", "gruneisen_parameter": -0.1, "slope_cm-1_per_GPa": -0.2, "kinetic_energy_and_motion": "Sb 62%, Ga 38%"}, {"frequency_cm-1": 97, "symmetry": "B2", "allowed_in": "Raman and infrared", "gruneisen_parameter": -0.1, "slope_cm-1_per_GPa": -0.1, "kinetic_energy_and_motion": "Ga 60%, Ge 26%"}, {"frequency_cm-1": 152, "symmetry": "E", "allowed_in": "Raman and infrared", "gruneisen_parameter": 1.9, "slope_cm-1_per_GPa": 4.8, "kinetic_energy_and_motion": "Se 60%, Sb 18%, Ge 15%; stretches Ga–Se"}, {"frequency_cm-1": 162, "symmetry": "B2", "allowed_in": "Raman and infrared", "gruneisen_parameter": 2.0, "slope_cm-1_per_GPa": 5.7, "kinetic_energy_and_motion": "Se 72%; stretches Ga–Se"}, {"frequency_cm-1": 167, "symmetry": "A1", "allowed_in": "Raman", "gruneisen_parameter": 1.4, "slope_cm-1_per_GPa": 4.2, "kinetic_energy_and_motion": "Ga 100%; stretches Ga–Se"}, {"frequency_cm-1": 188, "symmetry": "E", "allowed_in": "Raman and infrared", "gruneisen_parameter": 1.92, "slope_cm-1_per_GPa": 6.3, "kinetic_energy_and_motion": "Sb 40%, Ga 36%, Se 17%; stretches Ga–Se"}, {"frequency_cm-1": 192, "symmetry": "B2", "allowed_in": "Raman and infrared", "gruneisen_parameter": 1.56, "slope_cm-1_per_GPa": 5.2, "kinetic_energy_and_motion": "Sb 45%, Ga 35%, Ge 17%"}, {"frequency_cm-1": 195, "symmetry": "A2", "allowed_in": "neither Raman nor infrared", "gruneisen_parameter": 1.04, "slope_cm-1_per_GPa": 3.5, "kinetic_energy_and_motion": "Ga 100%"}, {"frequency_cm-1": 220, "symmetry": "B1", "allowed_in": "Raman", "gruneisen_parameter": 1.58, "slope_cm-1_per_GPa": 6.0, "kinetic_energy_and_motion": "Ga 62%, Sb 38%"}, {"frequency_cm-1": 222, "symmetry": "A1", "allowed_in": "Raman", "gruneisen_parameter": 1.01, "slope_cm-1_per_GPa": 3.9, "kinetic_energy_and_motion": "Ga 100%"}, {"frequency_cm-1": 227, "symmetry": "E", "allowed_in": "Raman and infrared", "gruneisen_parameter": 1.28, "slope_cm-1_per_GPa": 5.0, "kinetic_energy_and_motion": "Ga 61%, Sb 38%"}, {"frequency_cm-1": 261, "symmetry": "E", "allowed_in": "Raman and infrared", "gruneisen_parameter": 1.24, "slope_cm-1_per_GPa": 5.6, "kinetic_energy_and_motion": "Ga 48%, Ge 45%; stretches Ga–Ge"}, {"frequency_cm-1": 268, "symmetry": "B2", "allowed_in": "Raman and infrared", "gruneisen_parameter": 1.07, "slope_cm-1_per_GPa": 5.0, "kinetic_energy_and_motion": "Ga 51%, Ge 45%; stretches Ga–Ge"}], "bulk_modulus_GPa": 58, "percent_change_of_axes_for_1_percent_of_volume": {"a": 0.34, "c": 0.32}}, "ground_state": {"method": "r²SCAN+rVV10", "program": "dft", "energy_above_hull_meV_per_atom": 27, "magnetic_order": "none"}, "notes_on_the_results": {"notes": ["A separate calculation of its harmonic spectrum, by frozen waves, found no imaginary mode at its own wavevectors.", "The remaining notes are on the crystal's structure and ground state.", "In r²SCAN+rVV10, a gap as narrow as this crystal's is often half the real one, or less."]}, "run_times": {"this_property": ["r²SCAN+rVV10 relaxation in a fixed cell, 5 runs (8 atoms, 200 k-points): from 7 s (1 step) to 11 s (3 steps) on 16 vCPUs (AMD EPYC), summing to 47 s.", "r²SCAN+rVV10 finite-difference Γ-point phonons with their ground state, 4 runs (8 atoms): from 42 s (200 k-points) to 5.2 min (800 k-points) on 16 vCPUs, summing to 15 min.", "Together these used 4.3 vCPU-hours."]}}